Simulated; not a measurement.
{"material": "amorphous SiO₂/largely crystalline HfO₂ with an oxide layer of 75% Y and 25% Sr", "family": "dipole layers between amorphous silica and largely crystalline hafnia", "design": {"dopant": "Sr", "codopant": "Y", "share": 75}, "added_cations_1e14_per_cm2": {"Sr": 1.81, "Y": 5.44}, "method": "Learned potentials made this structure. NEP89 quenched the two films, and PET-MAD relaxed them, and then, with every mass set to 25 u, melted the middle of the stack at 5000 K, held it at 3200 K for 4.5 ps, cooled it to 1400 K in 9 ps and then to 100 K, and relaxed it. r²SCAN at 500 eV (PAW, Γ point, dipole correction) then relaxed it for up to 12 steps, towards 0.12 eV/Å. Atoms tagged 0 stayed where the potentials put them, and those tagged 2 moved as one body. The undoped stacks' and crystalline oxides' values were calculated beforehand in the DFT code, with the same PAW files. A threshold shift is the vacuum step of a blank, which is the same stack with a layer of HfO₂, less this stack's.", "check_against_measurements": "This method missed its check: for six elements, differences between mean shifts were 0.32 V off, where 0.25 was allowed and predicting no change gives 0.44. That supports a large change's direction, and not its size. The other quantities are unchecked. Measured with Sr alone, in other stacks: the most negative of five caps of unknown dose (Kirsch et al., Applied Physics Letters, 2008), whose shifts were 0.25 to 0.6 V in size (Sivasubramani et al., VLSI Symposium 2007). Measured with Y alone, in other stacks: −0.14 V for 0.1 nm of its oxide, and −0.22 V for 0.7 nm (Zheng et al., IEEE Transactions on Electron Devices, 2022).", "limits": "There is no silicon channel, gate metal or fixed charge, and the layer was put at the interface by hand. The potentials have no explicit long-range electrostatics. PET-MAD's energies favour large dipoles more than r²SCAN's do, so it probably exaggerates differences between layers. The slab's free faces can set its gap. The melt's height is fixed by an assumed volume for each oxide, which the added thickness mostly repeats.", "note": "This is one small glass. Its step scatters from glass to glass by 0.6 to 1.2 V, depending on the layer, so only the mean of many is a prediction. A state's shares are as the DFT code divides it among the atoms, and another division would give other shares.", "zero_of_the_shifts": "The blank only adds HfO₂ to HfO₂, which should shift nothing, yet its vacuum step lies 0.26 ± 0.05 V from that of the stack with no layer, for an unknown cause. So the zero of these shifts is unsure by about that much, and those from the blank were mostly more negative than the measured ones.", "threshold_shift_of_all_cells_V": {"mean": -0.587, "standard_error": 0.08, "cells": 128, "mean_from_the_stack_with_no_layer": -0.322}, "r2SCAN": {"vacuum_step_hafnia_less_silica_eV": -1.162, "slab_gap_eV": 4.091, "highest_filled_state_shares": {"O": 0.95, "Si": 0.0, "Hf": 0.03, "Y": 0.01, "Sr": 0.01}, "lowest_empty_state_shares": {"O": 0.4, "Si": 0.0, "Hf": 0.6, "Y": 0.0, "Sr": 0.0}, "threshold_shift_V": -0.009, "largest_force_left_eV_per_angstrom": 0.081, "dopants": {"Sr": {"effective_coordination_number": 4.79, "oxygen_bond_angstrom": 2.505, "share_of_its_oxygens_on_Si": 0.27, "share_of_its_oxygens_on_Hf": 0.73}, "Y": {"effective_coordination_number": 5.39, "oxygen_bond_angstrom": 2.255, "share_of_its_oxygens_on_Si": 0.3, "share_of_its_oxygens_on_Hf": 0.74}}, "Si_O_Si_bridges": 45, "oxygens_on_one_Si": 6, "O_O_bonds": 0}, "structure_from_the_learned_potentials": {"cell_angstrom": [10.5, 10.5, 29.0], "elements": "O O O O O Si Si O O O O O O O Si O O Si O O O Si Si Si Si O O Si O O O Si O Si O O O O O O O Si O O O Si O Si O O Si Si O O Si O Si O O Si Si O O O Si O Si O O Si O Si Hf Hf Hf Hf Hf O O O O Hf O O Hf O Hf Hf Hf O O O O Hf O Hf O O O O O O O O O O O O O O O Hf Hf O Hf O Hf O O O Hf O Hf O O O O Hf O Hf O Hf Hf Hf O O O O O O O O O Hf Y O Y Sr Y O O O O O Y O Sr Y Y O O O O", "tags": "1110111100111110000111101000101100000110110110000100000100101100011000012121212121222121221112221112222122112112122122121111221111112122122122111111111111111111111", "positions_angstrom": [[4.668, 5.315, 14.403], [2.615, 8.783, 10.943], [2.096, 4.79, 10.207], [6.349, 4.383, 5.877], [5.084, 8.332, 11.637], [4.497, 4.803, 12.903], [1.622, 5.022, 11.744], [5.142, 5.793, 11.786], [3.03, 7.819, 6.23], [0.044, 4.913, 8.608], [10.338, 0.226, 10.153], [7.443, 7.477, 11.587], [0.174, 9.644, 12.704], [6.95, 1.465, 12.969], [3.825, 9.298, 11.947], [4.617, 9.996, 6.398], [5.6, 1.878, 5.884], [1.66, 4.864, 8.664], [2.139, 3.711, 7.632], [0.317, 4.008, 11.999], [6.124, 6.662, 9.539], [6.643, 2.7, 12.018], [2.501, 9.364, 9.412], [7.954, 4.515, 6.142], [5.895, 7.027, 11.118], [3.749, 8.804, 8.578], [10.024, 2.492, 7.563], [2.183, 3.877, 6.011], [6.425, 2.573, 10.373], [4.959, 3.397, 7.957], [2.353, 6.819, 15.39], [9.49, 3.172, 11.566], [3.728, 3.622, 5.581], [8.817, 10.15, 6.278], [9.662, 0.844, 5.546], [1.021, 2.878, 5.416], [1.15, 9.013, 8.576], [9.76, 1.655, 12.258], [7.066, 8.972, 9.413], [2.187, 6.271, 8.069], [3.263, 9.257, 13.478], [3.108, 1.301, 10.813], [5.723, 0.973, 8.356], [9.491, 8.338, 9.944], [2.533, 0.463, 9.531], [6.803, 7.678, 8.428], [1.872, 5.429, 5.602], [10.202, 9.527, 9.06], [5.679, 7.827, 7.259], [4.218, 0.305, 11.533], [5.149, 3.364, 6.329], [10.038, 2.383, 5.935], [9.385, 9.998, 7.779], [8.171, 4.303, 7.757], [5.798, 0.552, 6.774], [3.949, 2.452, 10.062], [9.48, 3.697, 8.505], [8.848, 3.365, 5.395], [8.052, 3.626, 12.144], [4.233, 8.568, 7.064], [8.077, 8.695, 10.663], [9.317, 3.079, 9.974], [7.244, 10.468, 6.394], [8.555, 5.945, 5.625], [9.135, 7.288, 6.344], [2.017, 1.737, 11.862], [5.304, 2.348, 9.185], [8.223, 7.359, 7.703], [0.26, 7.228, 6.522], [1.817, 6.752, 6.557], [8.934, 8.699, 5.543], [9.888, 0.076, 11.707], [0.832, 1.303, 23.168], [1.732, 4.469, 19.599], [3.427, 3.053, 22.084], [2.451, 9.566, 18.194], [8.675, 6.553, 22.06], [3.454, 9.891, 19.938], [2.31, 4.802, 21.788], [8.939, 6.803, 19.794], [7.555, 4.804, 21.776], [7.915, 6.628, 17.987], [4.798, 3.057, 23.557], [7.24, 10.047, 23.594], [6.092, 1.301, 23.18], [8.626, 2.785, 19.805], [3.428, 6.555, 22.081], [8.728, 4.633, 15.552], [8.673, 10.053, 22.059], [1.984, 3.051, 23.605], [6.008, 9.688, 19.085], [0.543, 10.319, 18.386], [1.895, 9.46, 16.161], [6.092, 4.803, 23.177], [10.042, 3.053, 23.535], [0.836, 4.8, 23.17], [7.844, 5.788, 14.399], [3.257, 1.772, 14.772], [1.643, 5.195, 17.833], [4.837, 1.309, 21.598], [4.837, 8.303, 21.597], [7.241, 6.553, 23.591], [1.982, 6.553, 23.597], [8.864, 8.588, 17.749], [7.556, 8.302, 21.773], [10.084, 1.306, 21.579], [6.643, 7.485, 16.707], [0.894, 2.789, 19.364], [10.085, 8.307, 21.58], [6.153, 1.407, 17.419], [9.64, 6.01, 16.794], [6.094, 8.3, 23.175], [0.989, 6.775, 16.799], [7.24, 3.054, 23.593], [0.836, 8.304, 23.168], [7.667, 4.695, 17.55], [3.425, 10.056, 22.08], [4.796, 10.056, 23.552], [3.55, 0.556, 17.421], [1.981, 10.054, 23.601], [3.51, 10.424, 15.387], [7.544, 2.964, 15.765], [7.568, 2.724, 17.999], [1.127, 7.863, 18.501], [10.043, 6.554, 23.535], [4.796, 6.555, 23.557], [3.433, 3.432, 19.841], [9.937, 8.511, 19.444], [9.038, 1.311, 17.603], [4.933, 8.109, 19.523], [2.887, 4.438, 12.655], [5.003, 4.846, 19.324], [8.673, 3.054, 22.06], [10.212, 10.002, 16.312], [2.309, 1.305, 21.785], [10.084, 4.801, 21.582], [6.217, 6.55, 19.306], [2.311, 8.307, 21.787], [4.835, 4.808, 21.598], [0.241, 0.869, 15.024], [10.04, 10.059, 23.534], [7.556, 1.302, 21.782], [4.654, 4.992, 17.39], [10.002, 1.39, 19.403], [1.366, 2.37, 13.801], [3.837, 8.095, 17.837], [4.55, 6.765, 16.095], [5.07, 3.182, 15.65], [1.369, 8.055, 13.685], [10.354, 8.173, 15.348], [1.238, 6.461, 12.261], [5.359, 3.438, 12.728], [3.563, 6.349, 19.995], [8.343, 9.937, 11.662], [6.812, 9.78, 17.004], [5.203, 9.49, 15.524], [8.066, 8.052, 14.126], [8.58, 1.605, 14.429], [4.865, 1.182, 19.205], [8.352, 10.149, 15.439], [10.022, 3.458, 14.6], [6.021, 3.135, 19.32], [8.973, 10.154, 20.028]]}, "structure_after_r2SCAN": {"cell_angstrom": [10.5, 10.5, 29.0], "elements": "O O O O O Si Si O O O O O O O Si O O Si O O O Si Si Si Si O O Si O O O Si O Si O O O O O O O Si O O O Si O Si O O Si Si O O Si O Si O O Si Si O O O Si O Si O O Si O Si Hf Hf Hf Hf Hf O O O O Hf O O Hf O Hf Hf Hf O O O O Hf O Hf O O O O O O O O O O O O O O O Hf Hf O Hf O Hf O O O Hf O Hf O O O O Hf O Hf O Hf Hf Hf O O O O O O O O O Hf Y O Y Sr Y O O O O O Y O Sr Y Y O O O O", "tags": "1110111100111110000111101000101100000110110110000100000100101100011000012121212121222121221112221112222122112112122122121111221111112122122122111111111111111111111", "positions_angstrom": [[4.698, 5.297, 14.282], [2.615, 8.772, 10.912], [2.12, 4.757, 10.188], [6.349, 4.383, 5.877], [5.099, 8.303, 11.59], [4.485, 4.766, 12.801], [1.611, 4.995, 11.707], [5.102, 5.755, 11.675], [3.03, 7.819, 6.23], [0.044, 4.913, 8.608], [10.328, 0.24, 10.124], [7.445, 7.442, 11.539], [0.217, 9.653, 12.647], [6.93, 1.429, 12.881], [3.843, 9.275, 11.888], [4.617, 9.996, 6.398], [5.6, 1.878, 5.884], [1.66, 4.864, 8.664], [2.139, 3.711, 7.632], [0.317, 3.98, 11.96], [6.145, 6.627, 9.498], [6.642, 2.682, 11.954], [2.498, 9.369, 9.393], [7.954, 4.515, 6.142], [5.897, 6.993, 11.067], [3.749, 8.804, 8.578], [10.024, 2.492, 7.563], [2.183, 3.877, 6.011], [6.447, 2.591, 10.316], [4.959, 3.397, 7.957], [2.328, 6.726, 15.25], [9.481, 3.16, 11.545], [3.728, 3.622, 5.581], [8.817, 10.15, 6.278], [9.662, 0.844, 5.546], [1.021, 2.878, 5.416], [1.15, 9.013, 8.576], [9.75, 1.645, 12.224], [7.05, 8.972, 9.412], [2.187, 6.271, 8.069], [3.292, 9.202, 13.412], [3.109, 1.293, 10.781], [5.723, 0.973, 8.356], [9.486, 8.331, 9.928], [2.539, 0.466, 9.493], [6.803, 7.678, 8.428], [1.872, 5.429, 5.602], [10.202, 9.527, 9.06], [5.679, 7.827, 7.259], [4.221, 0.284, 11.484], [5.149, 3.364, 6.329], [10.038, 2.383, 5.935], [9.385, 9.998, 7.779], [8.171, 4.303, 7.757], [5.798, 0.552, 6.774], [3.958, 2.45, 10.058], [9.48, 3.697, 8.505], [8.848, 3.365, 5.395], [8.039, 3.612, 12.113], [4.233, 8.568, 7.064], [8.073, 8.686, 10.648], [9.306, 3.063, 9.959], [7.244, 10.468, 6.394], [8.555, 5.945, 5.625], [9.135, 7.288, 6.344], [1.996, 1.712, 11.808], [5.303, 2.346, 9.171], [8.223, 7.359, 7.703], [0.26, 7.228, 6.522], [1.817, 6.752, 6.557], [8.934, 8.699, 5.543], [9.898, 0.073, 11.675], [0.821, 1.208, 22.965], [1.689, 4.342, 19.443], [3.416, 2.958, 21.88], [2.437, 9.493, 17.994], [8.664, 6.458, 21.857], [3.428, 9.794, 19.744], [2.3, 4.707, 21.585], [8.913, 6.729, 19.597], [7.544, 4.709, 21.572], [7.877, 6.575, 17.807], [4.787, 2.962, 23.354], [7.229, 9.952, 23.39], [6.081, 1.206, 22.976], [8.612, 2.705, 19.615], [3.417, 6.46, 21.878], [8.671, 4.587, 15.39], [8.662, 9.958, 21.856], [1.973, 2.956, 23.401], [5.985, 9.618, 18.911], [0.53, 10.232, 18.229], [1.895, 9.417, 15.971], [6.081, 4.708, 22.974], [10.031, 2.958, 23.332], [0.826, 4.706, 22.967], [7.811, 5.711, 14.199], [3.263, 1.741, 14.639], [1.535, 5.083, 17.688], [4.826, 1.214, 21.395], [4.826, 8.208, 21.393], [7.23, 6.458, 23.388], [1.972, 6.458, 23.394], [8.84, 8.521, 17.578], [7.546, 8.207, 21.569], [10.073, 1.211, 21.375], [6.627, 7.447, 16.5], [0.888, 2.657, 19.197], [10.074, 8.212, 21.377], [6.137, 1.347, 17.247], [9.575, 5.965, 16.611], [6.083, 8.206, 22.972], [0.948, 6.663, 16.638], [7.229, 2.959, 23.39], [0.825, 8.209, 22.965], [7.622, 4.643, 17.389], [3.414, 9.961, 21.877], [4.785, 9.961, 23.349], [3.525, 0.508, 17.269], [1.971, 9.959, 23.398], [3.53, 10.402, 15.242], [7.506, 2.918, 15.612], [7.54, 2.67, 17.829], [1.109, 7.788, 18.292], [10.032, 6.459, 23.331], [4.785, 6.46, 23.353], [3.417, 3.342, 19.641], [9.926, 8.43, 19.255], [8.993, 1.216, 17.415], [4.903, 8.046, 19.334], [2.874, 4.413, 12.61], [4.98, 4.772, 19.132], [8.662, 2.959, 21.857], [10.21, 9.936, 16.16], [2.298, 1.21, 21.582], [10.074, 4.706, 21.379], [6.181, 6.487, 19.109], [2.3, 8.212, 21.584], [4.824, 4.713, 21.394], [0.232, 0.852, 14.929], [10.029, 9.964, 23.331], [7.545, 1.208, 21.579], [4.609, 4.922, 17.209], [9.962, 1.293, 19.214], [1.353, 2.358, 13.751], [3.818, 8.038, 17.639], [4.532, 6.706, 15.945], [5.068, 3.129, 15.482], [1.38, 8.034, 13.6], [10.348, 8.107, 15.213], [1.213, 6.44, 12.186], [5.337, 3.398, 12.642], [3.541, 6.269, 19.793], [8.359, 9.912, 11.655], [6.833, 9.751, 16.859], [5.248, 9.534, 15.367], [8.004, 7.983, 14.058], [8.57, 1.543, 14.333], [4.833, 1.121, 19.017], [8.367, 10.078, 15.274], [10.004, 3.429, 14.507], [6.001, 3.068, 19.139], [8.943, 10.06, 19.828]]}, "run_times": ["melt and quench of 2 cells with the learned potential PET-MAD, 64 runs (163 atoms): 2,223 to 6,086 s each on 4 vCPUs (AMD EPYC, Intel Xeon).", "r²SCAN relaxation, 128 runs (163 atoms): 107 to 1,267 s each on 16 vCPUs (AMD EPYC, Intel Xeon).", "HSE06 single point, 4 runs (163 atoms): 440 to 743 s each on 16 vCPUs (AMD EPYC)."]}